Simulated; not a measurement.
{"material": "Cmcm CaAg(010) on P-3m1 HfTe₂(0001)", "family": "joints between two conductors", "design": {"substrate": "HfTe2", "film": "CaAg", "fit": 1}, "method": "One abrupt interface between two stoichiometric slabs in vacuum, at 0 K, with the film strained to the substrate. Indices are on the axes of each space group's standard setting. Each crystal was relaxed beforehand in r²SCAN+rVV10 in VASP. The learned potential PET-MAD ranked its faces and endings, and with D3 chose the arrangement, and but for magnetic metals and some other magnets set the film's thinning and inner displacements and each slab's far face, which DFT holds as they are. r²SCAN+rVV10 in our DFT code (PAW, 480 eV, dipole correction) relaxed up to 6 Å on each side of the interface, and the same atoms of each slab alone, for up to three pairs of endings. The values are those of the pair with the highest work of separation less the cost of its two cuts, which is the potential's less what the bare slabs gain in DFT.", "check_against_measurements": {"summary": "The works were compared with published values for 30 pairs. The 6 pairs of solid elements, whose values rest on estimated surface energies, were 0.27 J/m² off (root mean square), but the 24 of a metal on a carbide, nitride or boride, mostly measured as liquid drops and then raised by 28% (the median by which the solid metals' calculated surface energies exceed their liquids' measured surface tensions), were 1.3 J/m² too high on average, and their differences hardly beat predicting none (1.15 against 1.26 J/m²). The work functions of 41 faces, nearly all of elements, were 0.31 eV off, and 0.11 eV too low on average. Works between other compounds, and the distance, are unchecked. About a fifth of the library was added after this comparison: most of its magnets, ordered alloys and semimetals, every crystal of over 24 atoms, and those with Pr, Nd or a noble gas.", "properties": {"work of separation": {"bar": "missed, with an error in a change of 1.18 J/m², against a bar of 0.45 and 1.44 for predicting no change", "least_change_taken_as_resolved": "1.45 J/m²"}, "contact potential": {"bar": "missed, with an error in a change of 0.41 eV, against a bar of 0.30 and 0.82 for predicting no change", "least_change_taken_as_resolved": "0.45 eV"}}}, "warnings": ["Nothing tests how far the two crystals would react in time, or whether this interface could be grown. Other faces, endings or oxygen contents can give very different values."], "caution": "Some of these results are doubtful; see the notes after them.", "substrate": {"formula": "HfTe2", "space_group": "P-3m1", "lattice_lengths_A": [3.964, 3.964, 6.768], "face": "(0001)", "cells_in_the_ending": 1, "outer_planes_before_relaxing": "Te, Hf at 1.7 Å", "on_the_relaxed_bare_face": "each element's outermost atom lies at a depth of 0.0 Å for Te and 1.8 Å for Hf", "bare_work_function_eV": 4.85}, "film": {"formula": "CaAg", "space_group": "Cmcm", "lattice_lengths_A": [3.979, 11.276, 4.695], "face": "(010)", "cells_in_the_ending": 1, "outer_planes_before_relaxing": "Ca, Ag at 0.8 Å, Ag at 2.4 Å", "on_the_relaxed_bare_face": "each element's outermost atom lies at a depth of 0.0 Å for Ca and 0.8 Å for Ag", "note": "The lattice lengths are the unstrained crystal's, and the bare levels the strained film's.", "bare_work_function_eV": 2.83}, "fit": "3 cells of CaAg(010) on 4 of HfTe₂(0001), with [100] along [11-20], in 54.4 Å² and 60 atoms; the film is strained by −0.4% and −2.5% in the plane and +1.6% along its normal", "values": {"work_of_separation_J_per_m2": 1.12, "shortest_distance_across_A": 3.02, "contact_potential_eV": -2.02}, "standard_errors": {}, "definitions": {"work_of_separation_J_per_m2": "The energy to part the interface into two relaxed slabs, with the film still strained.", "shortest_distance_across_A": "The shortest distance between an atom of the substrate and one of the film.", "contact_potential_eV": "The film's work function less the substrate's, on the bare faces that join."}, "search": ["the learned potential PET-MAD, with D3's dispersion, relaxed 32 placings, and has a work of separation of 1.18 J/m² for this one", "HfTe₂ ends, before relaxing and in one cell of its face, in Te, Hf at 1.7 Å", "CaAg ends, before relaxing and in one cell of its face, in Ca, Ag at 0.8 Å, Ag at 2.4 Å"], "other_endings": [], "bonding": "shortest distance across 3.02 Å (Ca–Te, the film's atom first); contacts within 1.17 times their covalent radii and 0.7 Å of both atoms' shortest: Ca–Te 12.9 per nm² at 3.02–3.28 Å", "structure": {"cell_A": [[3.964, 0.0, 0.0], [0.0, 13.732, 0.0], [0.0, 0.0, 40.96]], "symbols": "Te Hf Te Te Hf Te Te Hf Te Te Hf Te Te Hf Te Te Hf Te Te Hf Te Te Hf Te Ca Ag Ag Ca Ca Ag Ag Ca Ca Ag Ag Ca Ca Ag Ag Ca Ca Ag Ag Ca Ca Ag Ag Ca Ca Ag Ag Ca Ca Ag Ag Ca Ca Ag Ag Ca", "substrate_atoms": 24, "positions_from_the_learned_potential_A": [[1.98, 1.14, 6.77], [3.96, 13.72, 8.53], [3.96, 2.29, 10.27], [1.99, 1.03, 13.59], [0.01, 13.71, 15.39], [0.01, 2.37, 17.15], [3.96, 4.57, 6.77], [1.98, 3.42, 8.53], [1.98, 5.72, 10.27], [0.01, 4.53, 13.54], [1.99, 3.3, 15.23], [1.98, 5.74, 16.8], [1.98, 8.01, 6.77], [3.96, 6.86, 8.53], [3.96, 9.15, 10.27], [1.99, 8.14, 13.46], [0.0, 6.96, 15.11], [0.01, 9.08, 17.1], [3.96, 11.44, 6.77], [1.98, 10.29, 8.53], [1.98, 12.59, 10.27], [0.01, 11.48, 13.61], [1.99, 10.37, 15.35], [1.99, 12.57, 17.21], [2.01, 3.38, 34.19], [0.02, 1.09, 33.39], [0.02, 3.38, 31.74], [2.0, 1.09, 30.96], [0.02, 3.38, 28.53], [2.01, 1.09, 27.74], [2.01, 3.38, 26.06], [0.02, 1.09, 25.27], [2.01, 3.32, 22.86], [0.02, 1.05, 22.01], [0.03, 3.36, 20.47], [2.0, 1.13, 19.37], [2.01, 12.53, 34.19], [0.02, 10.25, 33.39], [0.02, 12.53, 31.74], [2.0, 10.24, 30.96], [0.02, 12.53, 28.53], [2.01, 10.24, 27.74], [2.01, 12.53, 26.06], [0.02, 10.24, 25.27], [2.0, 12.53, 22.81], [0.02, 10.28, 22.01], [0.02, 12.53, 20.37], [2.0, 10.21, 19.37], [2.01, 7.96, 34.19], [0.02, 5.67, 33.39], [0.02, 7.96, 31.74], [2.0, 5.67, 30.96], [0.02, 7.96, 28.53], [2.01, 5.67, 27.74], [2.01, 7.96, 26.06], [0.02, 5.67, 25.27], [2.0, 8.01, 22.86], [0.03, 5.66, 22.15], [0.02, 7.97, 20.47], [2.02, 5.66, 19.79]], "relaxed_positions_A": [[1.98, 1.14, 6.77], [3.96, 13.72, 8.53], [3.96, 2.29, 10.27], [1.99, 1.05, 13.56], [0.01, 13.7, 15.33], [0.01, 2.35, 17.1], [3.96, 4.57, 6.77], [1.98, 3.42, 8.53], [1.98, 5.72, 10.27], [0.01, 4.53, 13.52], [1.99, 3.34, 15.21], [1.99, 5.74, 16.84], [1.98, 8.01, 6.77], [3.96, 6.86, 8.53], [3.96, 9.15, 10.27], [1.99, 8.1, 13.47], [0.0, 6.93, 15.12], [0.01, 9.11, 17.05], [3.96, 11.44, 6.77], [1.98, 10.29, 8.53], [1.98, 12.59, 10.27], [0.01, 11.46, 13.55], [1.99, 10.38, 15.29], [1.99, 12.59, 17.16], [2.01, 3.38, 34.24], [0.02, 1.1, 33.44], [0.02, 3.38, 31.78], [2.0, 1.09, 31.01], [0.02, 3.38, 28.58], [2.0, 1.1, 27.79], [2.0, 3.38, 26.11], [0.02, 1.1, 25.32], [2.0, 3.31, 22.9], [0.02, 1.06, 22.02], [0.02, 3.37, 20.54], [2.0, 1.14, 19.39], [2.01, 12.54, 34.24], [0.02, 10.25, 33.44], [0.02, 12.54, 31.78], [2.0, 10.25, 31.01], [0.02, 12.54, 28.58], [2.0, 10.25, 27.79], [2.0, 12.54, 26.11], [0.02, 10.25, 25.32], [2.0, 12.54, 22.83], [0.02, 10.29, 22.02], [0.02, 12.54, 20.41], [2.0, 10.22, 19.41], [2.01, 7.96, 34.24], [0.02, 5.67, 33.44], [0.02, 7.96, 31.78], [2.0, 5.67, 31.01], [0.02, 7.96, 28.58], [2.0, 5.67, 27.79], [2.0, 7.96, 26.11], [0.02, 5.67, 25.32], [2.0, 8.03, 22.9], [0.02, 5.67, 22.19], [0.02, 7.97, 20.54], [2.01, 5.67, 19.85]], "largest_force_eV_per_A": 0.01}, "notes_on_the_results": {"warnings": ["HfTe₂ has few states at its Fermi level, which its faces, strain or doping can therefore move, and it's calculated without spin–orbit coupling."]}, "run_times": ["structure search with the learned potential PET-MAD and D3 (60 atoms): 91 s on 16 vCPUs (AMD EPYC).", "r²SCAN+rVV10 relaxation of a slab in our DFT code, 2 runs (24 to 60 atoms): 23 to 217 s each on 16 vCPUs (Intel Xeon).", "r²SCAN+rVV10 single point of a slab in our DFT code, 2 runs (24 to 60 atoms): 88 to 478 s each on 16 vCPUs (Intel Xeon).", "r²SCAN+rVV10 relaxation of a slab in our DFT code (36 atoms): 284 s on 16 vCPUs (Intel Xeon).", "r²SCAN+rVV10 single point of a slab in our DFT code (36 atoms): 303 s on 16 vCPUs (Intel Xeon)."]}